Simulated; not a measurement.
{"formula": "LaMn4Si2", "space_group": "Cmmm", "property": "plasma frequency and Fermi velocity", "method": {"name": "r²SCAN", "program": "The DFT code and BoltzTraP2 26.3.1", "known_error": "In our tests on 28 metals, its plasma frequencies missed the measured ones by 13% in the median and were mostly too high, most of all in the magnets Fe and FeSn, at 1.7 and 2.6 times the measured."}, "notes": ["BoltzTraP2 interpolated the bands from 1008 irreducible k-points. The sums over the Fermi surface are at 300 K, without spin–orbit coupling. The plasma frequency is Drude's, unscreened. All electrons are taken to have one mean free path λ, which isn't calculated. Correlations that make electrons heavier are left out.", "These are the figures of the magnetic order that is given, and can change much with that order.", "The remaining notes are on the crystal's structure and ground state.", "r²SCAN can give a metal moments that are too large, or that the real one lacks, and can choose the wrong order.", "r²SCAN's large moments on Mn made several metals' volumes over 5% too large in our tests."], "caution": "The crystal's structure or ground state is in some doubt; see the notes after the results.", "structure": {"cell": {"a": 4.171, "b": 14.287, "c": 4.173}, "sites": [["La", "2a", 0, 0, 0], ["Mn", "4i", 0, 0.3092, 0], ["Mn", "4j", 0, 0.1921, 0.5], ["Si", "4j", 0, 0.4129, 0.5]], "relaxed_in": "r²SCAN", "starting_structure": "a calculated one from the Alexandria database"}, "values": {"plasma_frequency_eV": 3.05, "rms_fermi_velocity_1e5_m_per_s": 3.56, "resistivity_times_mean_free_path_1e-16_ohm_m2": 20.5, "lowest_plasma_frequency_eV": 2.89, "highest_plasma_frequency_eV": 3.19, "resistivity_times_mean_free_path_along_best_axis_1e-16_ohm_m2": 19.0, "resistivity_times_mean_free_path_along_worst_axis_1e-16_ohm_m2": 23.0}, "ground_state": {"method": "r²SCAN", "program": "dft", "energy_above_hull_meV_per_atom": 41, "magnetic_order": "antiferromagnetic"}, "notes_on_the_results": {"notes": ["The plasma frequency is 3.19 eV along a, 3.04 along b and 2.89 along c, with a root mean square of 3.05. On their own k-mesh, these sums have 0.50 states per eV and atom at the Fermi level.", "The resistivity times λ is 19.0 × 10⁻¹⁶ Ω m² along b, 19.8 along a and 23.0 along c, with a harmonic mean of 20.5.", "The remaining notes are on the crystal's structure and ground state.", "Against the structure on which the magnetic orders were first compared, the lowest one's relaxation strains the crystal by up to 2.7% and shifts atoms by up to 0.06 Å."]}, "run_times": {"this_property": ["r²SCAN single point with band energies, 8 runs (14 atoms, 396 k-points, spin-polarised): from 38 s (bands at 70 k-points) to 70 s (bands at 504 k-points) on 16 vCPUs (AMD EPYC), summing to 7.9 min.", "BoltzTraP2, band interpolation and Boltzmann transport, 4 runs (14 atoms): from 4 s (14 bands, 70 irreducible k-points) to 10 s (16 bands, 1,008 irreducible k-points) on 4 vCPUs (Intel Xeon), summing to 25 s.", "Together these used 2.1 vCPU-hours."]}}